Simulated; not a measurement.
{"formula": "SrY6Te8", "space_group": "Fm-3m", "property": "optical response and colour of a metal", "method": {"name": "r²SCAN+rVV10", "program": "dft", "known_error": "In our tests on 21 metals, its reflectance near 633 nm missed the measured one by 4 percentage points in the median, but by 19 to 28 in copper, TiN and AuAl₂, and in an earlier test by 38 in VN."}, "notes": ["The spectrum is that of independent particles, without local fields or spin–orbit coupling. The free electrons' damping isn't calculated, but taken as 0.1 eV. The transitions between bands are smeared by 0.1 eV, and their lifetimes, which would smooth peaks and dips, are left out.", "A reflectance is a flat surface's at normal incidence, and the colour is that of its mirror reflection in daylight. They and ε are means over polarisations. The film is free-standing and has that mean ε, and the sunlight is AM1.5G. The sphere is far smaller than the wavelength, and a value for a range is a mean over photon energy. The dip is the lowest clear local minimum from 390 to 750 nm, and its place is only rough.", "The lowest plasmon is taken as the first energy at which ε₁ rises through zero with an ε₂ under 2, or under 5 if that zero is sharp. The strongest peak of energy loss can lie far higher. Over 8 eV ε₁ often grazes zero, so the plasmon can be many eV wide, and another zero could have counted. Its energy hasn't been tested against measurement."], "values": {"unscreened_plasma_energy_of_free_electrons_eV": 3.9, "lowest_plasmon_eV": 15.42, "interband_onset_eV": null, "reflectance_percent": {"450 nm": 29, "550 nm": 18, "633 nm": 11, "650 nm": 10}, "permittivity_at_633_nm": {"ε1": 3.3, "ε2": 1.5}, "dip_in_reflectance": {"wavelength_nm": 710, "reflectance_percent": 9}, "interband_ε2": {"0.5 eV": 2.9, "0.75 eV": 2.8, "1 eV": 5.0, "1.25 eV": 2.4, "1.5 eV": 1.7, "2 eV": 1.2, "3 eV": 5.9, "5 eV": 7.2}, "colour_CIELAB": {"L*": 50, "a*": -9, "b*": -17, "C*": 20}, "sunlight_absorbed_by_an_opaque_piece_percent": 62, "daylight_through_a_10_nm_film_percent": 79, "absorption_of_a_small_sphere_in_water_um2_per_um3": {"400 to 700 nm": 7.9, "700 to 1350 nm": 23}, "mean_interband_ε2_from_800_to_2500_nm": 3.1}, "structure": {"cell": {"a": 12.303}, "sites": [["Sr", "4a", 0, 0, 0], ["Y", "24d", 0, 0.25, 0.25], ["Te", "8c", 0.25, 0.25, 0.25], ["Te", "24e", 0.2628, 0, 0]], "relaxed_in": "r²SCAN+rVV10", "starting_structure": "a calculated one from the Alexandria database"}, "ground_state": {"method": "r²SCAN+rVV10", "program": "dft", "energy_above_hull_meV_per_atom": 42, "magnetic_order": "none"}, "notes_on_the_results": {"notes": ["The mean ε₁ first rises through zero at 1.56 eV, but with an ε₂ of 2.0 that is too damped to count as a plasmon. With such a loss a zero counts only if its width is under a fifth of its energy, and this one's width is 0.34 eV. The lowest zero that is sharp, or has little loss, is the plasmon at 15.42 eV.", "Up to 8 eV, the mean ε₂ of the transitions between bands has local peaks of 5.8 at 0.9 eV, 9.6 at 4.2 eV and 7.6 at 7.0 eV. It is already over 1 at 0.3 eV, the lowest energy that is looked at, so no onset is given. But it falls under 1 higher up. Counting only energies below 5 eV, it stays there longest from 2.09 eV, and that stretch ends at 2.33 eV. A clear window, in which it stays under 1 just above the plasmon, is looked for only where the plasmon lies under 5 eV.", "Between 0.5 and 5 eV, a small sphere of it in water absorbs with its most prominent peak at 1.34 eV, where its cross-section for each volume is 51 μm² per μm³ and ε is −3.0 + 2.7i. The sphere's plasmon needs ε₁ near −3.5 and a small ε₂."]}, "run_times": {"this_property": ["r²SCAN+rVV10 single point with independent-particle optics (15 atoms, 5×5×5 k-mesh, 263 bands, k·p interpolation between the k-points): 3.6 min on 4 vCPUs (Intel Xeon)."]}}